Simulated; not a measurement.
{"formula": "AsTe2", "space_group": "P2_1", "property": "refractive index and optical absorption", "method": {"name": "r²SCAN with spin–orbit coupling, by independent particles, with the shift that would give HSE06's gap without the coupling, and without excitons, local fields or phonons", "program": "dft"}, "notes": ["Optical spectrum by independent particles, in the DFT code with r²SCAN and spin–orbit coupling, on the structure that r²SCAN+rVV10 relaxed, without excitons, local fields or phonons. Each transition is smeared by 0.1 eV, which limits how well an onset is placed.", "The remaining notes are on the crystal's structure and ground state.", "With spin–orbit coupling a gap in r²SCAN+rVV10 is usually too narrow, so it needn't be nearer the real one than the gap without."], "caution": "Some of these results are doubtful; see the notes after them.", "structure": {"cell": {"a": 7.963, "b": 11.249, "c": 8.626, "beta": 105.52}, "sites": [["As", "2a", 0.0656, 0.0053, 0.1527], ["As", "2a", 0.05, 0.5, 0.3829], ["As", "2a", 0.2467, 0.7815, 0.9248], ["As", "2a", 0.3503, 0.7873, 0.4592], ["Te", "2a", 0.0087, 0.7731, 0.636], ["Te", "2a", 0.018, 0.7767, 0.1162], ["Te", "2a", 0.2832, 0.0101, 0.9571], ["Te", "2a", 0.2866, 0.0137, 0.4448], ["Te", "2a", 0.2708, 0.4972, 0.6808], ["Te", "2a", 0.2853, 0.5172, 0.2037], ["Te", "2a", 0.4189, 0.2744, 0.7193], ["Te", "2a", 0.4368, 0.294, 0.2401]], "relaxed_in": "r²SCAN+rVV10", "starting_structure": "a guess, made by putting other elements into another crystal's structure, and relaxing or resizing it with learned potentials"}, "values": {"refractive_index_at_589_nm": null, "onset_of_direct_absorption_at_1_per_μm_eV": null}, "ground_state": {"method": "r²SCAN+rVV10", "program": "dft", "energy_above_hull_meV_per_atom": 48, "magnetic_order": "none"}, "notes_on_the_results": {"notes": ["Since the unshifted direct gap with the coupling is so narrow, none of the figures in these notes is given as a value.", "Every transition is moved up by 0.31 eV, which without the coupling would make the least direct gap 0.51 eV, as in HSE06. The coupling narrows r²SCAN's least direct gap by 0.07 eV, to 0.13 eV, which the shift makes 0.44 eV. It narrows r²SCAN's band gap by 0.14 eV, and the same change turns the 0.43 eV in HSE06 into 0.29 eV.", "Averaged over polarisations, absorption reaches 1 per μm (10⁴ cm⁻¹) at 0.55 eV, which is 0.26 eV above the band gap of 0.29 eV, and 10 per μm at 1.40 eV. At 589 nm (2.10 eV) it is 41 per μm.", "Some polarisation reaches 1 per μm at 0.53 eV, and at 0.67 eV all of them do, a spread of 0.13 eV. The first polarisation lies along b and the last at 35° from c, 90° apart.", "Up to 7 eV, the mean ε₂, smoothed by 0.1 eV, has a peak of 26 at 2.4 eV.", "With the ions held, the mean permittivity is 18.83 in the static limit, for a long-wave index of 4.34 and a birefringence of 0.443. At 589 nm the mean refractive index is 5.26 (4.37 along b, 5.37 at 44° from a and 5.93 at 28° from c), with a birefringence of 1.560. That photon's energy lies above the direct gap, so the index there is the real part of a complex one, and can change fast with the wavelength. The mean index doesn't rise from 656 nm to 486, where it is 5.19 and 4.31, so it has no Abbe number.", "Sunlight (AM1.5G) offers 69.0 mA/cm² above the band gap of 0.29 eV, of which a film 500 nm thick on a mirror, with no reflection at its front, absorbs 64.1 by direct transitions. With only the radiative loss of a perfect absorber with that gap, the film's efficiency would be 4.3%.", "Without the coupling, by the same functional and shift, absorption would reach 1 per μm at 0.61 eV, which is 0.18 eV above its band gap of 0.43 eV; the spread between polarisations would be 0.21 eV; at 589 nm the absorption would be 37 per μm and the index 5.42; the film's efficiency would be 10.2%.", "Local fields would lower the index and the absorption most for light polarised perpendicular to its chains. The shift exceeds the unshifted direct gap with the coupling, so the strength of the absorption near the edge is uncertain. The coupling could be strong enough here to have inverted the bands, which this crystal's symmetry wouldn't show. If it has, this isn't an ordinary insulator's spectrum. With the coupling the unshifted direct gap is under 0.15 eV. In this sum one k-point at so narrow a gap stands for its whole cell of the mesh, or is missed, so the absorption near the edge and the permittivity can be out several times over.", "The remaining notes are on the crystal's structure and ground state.", "In r²SCAN+rVV10, a gap as narrow as this crystal's is often half the real one, or less.", "Spin–orbit coupling takes the ground state's density of states at the Fermi level from 0.00 to 0.02 per eV per atom."], "on_the_method": {"known_error": "Our tests don't cover a spectrum that fails its checks."}}, "run_times": {"this_property": ["r²SCAN single point (24 atoms, 12 k-points): 39 s on 4 vCPUs (AMD EPYC).", "r²SCAN single point (24 atoms, 60 k-points): 26 s on 16 vCPUs (AMD EPYC).", "r²SCAN single point with band energies, 4 runs (24 atoms, 36 k-points): from 28 s (bands at 10 k-points) to 88 s (bands at 87 k-points) on 16 vCPUs (AMD EPYC), summing to 3.4 min.", "HSE06 single point with band energies, 3 runs (24 atoms, 20 k-points): from 92 s (bands at 10 k-points) to 2.1 min (bands at 9 k-points) on 32 vCPUs (AMD EPYC), summing to 5.5 min.", "r²SCAN+SOC single point with band energies (24 atoms, 20 k-points, with a search for the band edges over many further k-points): 3.9 min on 16 vCPUs (AMD EPYC).", "r²SCAN+SOC ground state and band symmetries (24 atoms, 4×4×4 k-mesh): 26 min on 16 vCPUs (AMD EPYC).", "r²SCAN+SOC single point with independent-particle optics (24 atoms, 20 k-points, 160-point k-mesh for the optics, 634 bands): 14 min on 16 vCPUs (AMD EPYC).", "r²SCAN single point with independent-particle optics, 2 runs (24 atoms, 317 bands): 1.9 min (48 k-points, 24-point k-mesh for the optics, k·p interpolation between the k-points) and 2.5 min (20 k-points, 160-point k-mesh for the optics) on 16 vCPUs (AMD EPYC).", "Together these used 17 vCPU-hours."]}}